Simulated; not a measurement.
{"formula": "SrH2", "space_group": "Pnma", "property": "the formation energy and the cohesive energy", "method": {"name": "the RPA on formation and cohesion, starting from the crystal as relaxed in r²SCAN", "program": "VASP 6.6.1", "as_run": ["VASP calculated the energy by the RPA, with exact exchange, on r²SCAN's orbitals, for the structure that r²SCAN relaxed, and moved no atom."], "by_quantity": ["formation energy, cohesive energy: RPA"], "in_general": "Exact exchange plus correlation in the random-phase approximation (RPA), on r²SCAN's orbitals, for the relaxed crystal, its elements and most free atoms, without vibrations. It takes metals and magnets. In our tests it missed 41 measured formation enthalpies by 0.05 eV per atom on average, and r²SCAN by 0.07. Twelve light insulators' cohesive energies were 0.1 to 0.4 eV per atom below the measurements in Goldzak et al. (2022). VASP gives the exchange and correlation energies. In a second check, our DFT code repeats them for the crystal and most elements, but no free atom. Our own scripts combine and extrapolate runs with several cutoffs, k-meshes, boxes and frozen cores.", "caveats": ["The error is judged from the changes with the k-mesh and from tests against a second program. The cohesive energy's error also has an allowance for the free atoms, which is largest, and partly a guess, for an open d shell. Both errors leave out the RPA's own error.", "The RPA's orbitals, r²SCAN's and not PBEsol's, were chosen here partly because they matched measured energies and volumes slightly better, in tests that may have included this crystal."]}, "notes": ["VASP calculated the energy by the RPA, with exact exchange, on r²SCAN's orbitals, for the structure that r²SCAN relaxed, and moved no atom.", "The error is judged from the changes with the k-mesh and from tests against a second program. The cohesive energy's error also has an allowance for the free atoms, which is largest, and partly a guess, for an open d shell. Both errors leave out the RPA's own error. Between two forms of one formula the elements cancel, which usually leaves an error of 0.01 to 0.025 eV per atom. The calculations went as far as 20 k-points for SrH₂, with reduced cutoffs on the finest mesh."], "structure": {"cell": {"a": 6.347, "b": 3.842, "c": 7.301}, "sites": [["Sr", "4c", 0.2393, 0.25, 0.1119], ["H", "4c", 0.3551, 0.25, 0.4281], ["H", "4c", 0.473, 0.25, 0.8224]], "relaxed_in": "r²SCAN", "starting_structure": "a measured one, of the deuterated compound, from the Crystallography Open Database"}, "values": {"formation_energy_by_the_RPA_in_eV_per_atom": -0.65, "cohesive_energy_by_the_RPA_in_eV_per_atom": 2.71}, "notes_on_the_results": {"notes": ["Formation energy by the RPA: −0.65 ± 0.03 eV per atom, from fcc Sr (space group Fm-3m) and H₂ molecules, whose energies were found beforehand. Solid Sr is as r²SCAN+rVV10 relaxed it.", "r²SCAN itself gives a formation energy of −0.661 eV per atom.", "Cohesive energy by the RPA: 2.71 ± 0.05 eV per atom, from free atoms, without zero-point motion. For comparison, it gives 1.53 for fcc Sr and 2.32 for H₂ molecules, in eV per atom.", "r²SCAN itself gives a cohesive energy of 2.82 eV per atom. On the same structure as the RPA, exact exchange alone gives 2.0 eV per atom."], "on_the_method": {"uncertainty_of_the_calculation": {"formation energy": "0.03 eV per atom", "cohesive energy": "0.05 eV per atom"}}}, "run_times": {"this_calculation": ["Choice of k-meshes: 2 s on 4 vCPUs (Intel Xeon).", "VASP, r²SCAN ground state, 4 runs (12 atoms): from 15 s (12 k-points) to 85 s (432 k-points) on 16 vCPUs, summing to 2.2 min.", "VASP, RPA@r²SCAN total energy with its ground state (12 atoms, 4 k-points, 400 eV cutoff, all bands, 267 eV response cutoff): 10 min on 16 vCPUs (AMD EPYC).", "VASP, RPA@r²SCAN total energy at reduced cutoffs with its ground state, 3 runs (12 atoms, 320 eV cutoff, bands to 220 eV, 150 eV response cutoff): from 1.8 min (4 k-points) to 6.3 min (20 k-points) on 16 vCPUs (AMD EPYC), summing to 14 min.", "Together these used 7.1 vCPU-hours."]}}